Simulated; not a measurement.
{"formula": "Cs2NaCrBr6", "space_group": "P-3m1", "property": "magnetic ordering temperature, exchange couplings and magnons", "method": {"name": "r²SCAN+U+rVV10 (U = 1 eV on Cr) fit to collinear orders' energies, with a classical Monte Carlo", "program": "The DFT code and UppASD 6.0.2", "known_error": "On oxides and fluorides with a U it was mostly too low, and came within a quarter of the measured ordering temperature for 7 of 9 in our first test but only 1 of 11 in a second, where it gave 0.1 to 2 times the measured one, and it was far too high for a ferromagnetic iodide."}, "notes": ["These values belong to the calculated collinear order, which may well not be the real one, and another order would have others.", "The couplings are from the energies of collinear orders, with the relaxed crystal held. 10 runs were made, in cells of up to 40 atoms. The k-meshes have 9 to 18 points.", "The model leaves out anisotropy, which can hold a collinear order against a small gain.", "The Curie–Weiss temperature is much rougher than an ordering temperature, and can have the wrong sign where couplings compete.", "A coupling's neighbours are the number of such pairs that an atom of its first site has, on average.", "With the same couplings, quantum spins S would have mean-field and Curie–Weiss temperatures (S + 1)/S times as large as these classical ones.", "With a U the couplings and magnons may still be too strong. Classical spins order too low, which can hide that in the temperature.", "The remaining notes are on the crystal's structure and ground state.", "In our tests on five chlorides and bromides, the gap in r²SCAN with a U was up to 1.5 eV too narrow.", "r²SCAN+U+rVV10 can choose the wrong magnetic order, or give one to a crystal that really has none."], "caution": "Some of these results are doubtful; see the notes after them.", "values": {"neel_temperature_K": null, "mean_field_temperature_K": null, "curie_weiss_temperature_K": -9.7, "model_keeps_the_order": false, "magnon_bandwidth_meV": null, "mean_spins_with_what_they_induce_μB": {"Cr": 3.0}, "chief_couplings": [{"pair": "Cr–Cr", "distance_Å": 6.69, "neighbours": 2, "spins": "opposed", "J_meV": -0.06}, {"pair": "Cr–Cr", "distance_Å": 7.49, "neighbours": 6, "spins": "67% opposed", "J_meV": -0.4}]}, "structure": {"cell": {"a": 7.485, "c": 6.69}, "sites": [["Cs", "2d", "1/3", "2/3", 0.2581], ["Na", "1a", 0, 0, 0], ["Cr", "1b", 0, 0, 0.5], ["Br", "6i", 0.1616, 0.8384, 0.7154]], "relaxed_in": "r²SCAN+U+rVV10 (U = 1 eV on Cr)", "starting_structure": "a calculated one, made by putting other elements into a structure from the Materials Project or the Crystallography Open Database and relaxing it with the learned potential PET-OMat"}, "ground_state": {"method": "r²SCAN+U+rVV10", "program": "dft", "energy_above_hull_meV_per_atom": 6, "magnetic_order": "antiferromagnetic"}, "notes_on_the_results": {"notes": ["They are fitted to E = −Σ J e·e over pairs of unit vectors, so a positive J favours parallel spins. There are 2 couplings, out to 7.5 Å, which take in those of longer bonds. The fit misses the energies by 0.01 meV per spin, where those energies span 1.7 meV per spin.", "All of one atom's couplings add up to: Cr +0.92 meV. In such a sum each counts as positive where it favours this order. In the model, parallel spins lie 1.7 meV per spin above this order, with the structure held.", "Cooled in UppASD, the model ends in a spiral or canted state, 0.20 meV per spin below this order. That gain is 30.3% of the cooled state's energy. In that state the Cr–Cr pairs at 7.49 Å that are parallel in this order have a mean cosine of −0.50, and the Cr–Cr pairs at 7.49 Å that are opposed in this order have a mean cosine of −0.50.", "In a classical Monte Carlo (UppASD) the cooled state orders at 2.4 K, against 5.1 K in mean field. Since that state isn't the collinear order that was calculated, neither of its temperatures is given as a value."]}, "run_times": {"this_property": ["r²SCAN+U+rVV10 single point, 8 runs (spin-polarised): from 7 s (20 atoms, 18 k-points) to 22 s (40 atoms, 9 k-points) on 16 vCPUs (Intel Xeon), summing to 1.9 min.", "r²SCAN+U+rVV10 single point, 2 runs (20 atoms, 18 k-points, spin-polarised): 24 to 28 s each on 4 vCPUs (Intel Xeon).", "UppASD, classical Heisenberg Monte Carlo temperature scan with the model's ground state (2 spins and 8 couplings per cell, supercells of some thousands of spins): 33 s on 16 vCPUs (Intel Xeon).", "Together these used 42 vCPU-minutes."]}}